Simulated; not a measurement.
{"formula": "BaSbO2Cl", "space_group": "Cmcm", "property": "point defect", "of": {"defect": "La on Ba's site"}, "method": {"name": "HSE06 supercell at one k-point, with the atoms held where r²SCAN left them after a search in PBEsol, and corrected for its size", "program": "VASP 6.6.1, with our DFT code for the band gap and the permittivities, and pydefect 0.10.1 for the correction"}, "notes": ["Charges from +1 to −1 were calculated, in a supercell of 60 atoms whose images lie 11.1 Å apart. There, at one mean-value k-point, away from Γ, VASP relaxed eleven defect structures with PBEsol, and then, with r²SCAN, the best at each charge that the defect held. A relaxation stops, often at its first step in the second functional, once it is predicted to gain under 4 meV more in the first or 8 meV in the second, and that gain is counted. One that runs out of steps may have up to 50 meV left. The size correction (after Kumagai and Oba) uses a static permittivity of 9.1 to 12.3 by axis.", "This La has its usual valence at a charge of +1, so at −1 the last electrons may be trapped on the host's atoms beside it. Only the nearest neighbours are listed, so longer bonds may be left out.", "The remaining notes are on the crystal's structure and ground state.", "The gap in r²SCAN is typically 20 to 30% too narrow, by our tests."], "caution": "Some of these results are doubtful; see the notes after them.", "structure": {"cell": {"a": 5.88, "b": 12.924, "c": 5.544}, "sites": [["Ba", "4c", 0, 0.1278, 0.25], ["Sb", "4c", 0, 0.4311, 0.25], ["O", "8e", 0.2837, 0, 0], ["Cl", "4c", 0, 0.7518, 0.25]], "relaxed_in": "r²SCAN", "starting_structure": "a measured one from the Crystallography Open Database"}, "values": {"host_band_gap_eV": 3.98, "stable_charges": null, "transition_levels": [{"charges": "+1/-1", "above_valence_band_eV": null, "below_conduction_band_eV": null}]}, "ground_state": {"method": "r²SCAN", "program": "our DFT code", "energy_above_hull_meV_per_atom": 0, "magnetic_order": "none"}, "notes_on_the_results": {"notes": ["VASP then ran HSE06 on four of the defect's structures and on the perfect cell, with the atoms held. Those are the states that were stable in r²SCAN or might become so, with any other spin that lay lowest in PBEsol but that neither of the two could hold, and the hybrid hasn't tested any other charge. The valence-band top is the perfect cell's highest level, moved by r²SCAN's step from its k-point to the true top, and the gap of 4.0 eV is HSE06's by our DFT code. These values leave out spin–orbit coupling, which narrows the ground state's gap by 0.02 eV.", "The study in r²SCAN has these doubts. At a charge of 0 the electron settles on La, whose empty 4f levels r²SCAN puts too low, so that charge's energy and levels aren't settled. Whether a charge more negative than 0 is stable isn't known, since that turns on an energy that this method can't give. The hybrid ran only on its structures, so a level beside a charge of 0 isn't settled here either.", "As the Fermi level rises through the gap, the defect's charge seems to go from +1 to −1. (+1/−1) isn't settled: at a charge of 0, the study in r²SCAN, with self-interaction taken out, traps its electron, and the hybrid binds it less than that study does, and by under 0.6 eV if at all, on a structure from that study. Whatever that state's energy, the charges +1 and −1 cross 3.27 eV above the valence-band top and 0.71 eV below the conduction-band bottom, so the donor level is at least that deep. The charge of −1 may not be stable at all, since the state at a charge of 0 may lie lower.", "Counting from the valence-band top, the study from r²SCAN's energies, in the same gap, has (+1/0) at 3.10 eV; (0/−1) unsettled at 3.40 eV. That study's energy at a charge of 0 isn't plain r²SCAN's, whose self-interaction tends to spread a carrier. The trapped electron's energy is taken from its orbital, as calculated in the same structure without that carrier. Not all of that study's levels are settled.", "At a charge of +1, it has 4 O at 2.45 Å and 4 Cl at 3.05 to 3.25 Å, where Ba had 4 O at 2.73 Å and 4 Cl at 3.18 to 3.35 Å. At a charge of −1, it has 4 O at 2.23 to 2.59 Å and 4 Cl at 3.26 to 3.38 Å, where Ba had 4 O at 2.73 Å and 4 Cl at 3.18 to 3.35 Å.", "With self-interaction taken out, the study in r²SCAN traps an electron 0.88 eV from the conduction-band bottom, at a charge of 0. Methods can differ by half an eV or more on such a carrier, even on one structure.", "Where La has a partly filled d or f shell, its levels are less sure, since its structures and spins come from semilocal functionals, and a hybrid too can misplace such a shell. At a charge of −1 the extra electrons spread widely from each of the search's usual starting structures that settled in PBEsol, whose conduction band lies too low. So four distorted starting structures were relaxed again at a k-point where that band lies 0.37 eV higher. The lowest structure that kept those electrons localised was relaxed in r²SCAN at the usual k-point, and kept them there too.", "These further numbers aren't settled. A state at a charge of 0 isn't counted, since a carrier is bound less than in r²SCAN with its self-interaction taken out. If it is counted, then by HSE06's own states, at +1, 0 and −1, the metastable (+1/0) lies 0.44 eV below the conduction-band bottom.", "HSE06 often makes so wide a gap too narrow, by a few tenths of an eV or, in the widest, by over 2 eV, so levels may lie further from one edge or both than is given, and one just inside the true gap may be missed."], "on_the_method": {"known_error": "Twenty donors' levels were 0.13 eV from measured ones on average, but the eight deeper than 0.1 eV were 0.3 off and the worst 1.2."}}, "run_times": {"this_property": ["Our DFT code, r²SCAN single point (10 atoms, 48 k-points): 7 s on 4 vCPUs (AMD EPYC).", "Our DFT code, HSE06 single point with band energies (10 atoms, 36 k-points, bands at 3 k-points): 43 s on 16 vCPUs (AMD EPYC).", "Our DFT code, r²SCAN single point with band energies (10 atoms, 90 k-points, bands at 4 k-points): 10 s on 4 vCPUs (AMD EPYC).", "Our DFT code, r²SCAN DFPT Γ-point phonons, permittivity and Born charges with their ground state (10 atoms, 48 k-points, further k-points of its own for the field's response): 26 s on 16 vCPUs (AMD EPYC).", "pydefect, finite-size charge corrections, 21 runs: 2 to 4 s each on 4 vCPUs, summing to 61 s.", "Its runs, timed or not, include those on the perfect crystal, and the semilocal search for the defect's structures."]}}